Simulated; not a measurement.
{"formula": "C10H10K2O8S2", "space_group": "P2_1/c", "property": "spin–orbit splittings at the band edges", "method": {"name": "r²SCAN with spin–orbit coupling", "program": "dft", "known_error": "In our tests on 11 semiconductors with no atom heavier than tellurium, r²SCAN's split-off energies were typically 5% under the measured ones (in Carrier and Wei, arXiv:cond-mat/0403409), while its gaps are usually too narrow, and its spin splittings have had only one test against measurement (Sakano et al., arXiv:1205.3005)."}, "notes": ["The bands, and so the gap, were made self-consistent with spin–orbit coupling, with no atom moved.", "The crystal has an inversion, which with time reversal keeps every level twofold, so no band's spins are split.", "Coordinates of k are in the reciprocal axes of the conventional cell.", "The remaining notes are on the crystal's structure and ground state.", "The gap in r²SCAN+rVV10 is typically 20 to 30% too narrow, by our tests."], "values": {"r²SCAN_gap_without_the_coupling_eV": 2.97, "r²SCAN_gap_with_the_coupling_eV": 2.97, "valence_top_at": "zone-boundary point k = (0.5, 0, 0)", "conduction_bottom_at": "zone-boundary point k = (0.5, 0, 0)", "valence_spin_splitting_meV": 0, "valence_spin_splitting_coefficient_α_eV_Å": 0, "conduction_spin_splitting_meV": 0, "conduction_spin_splitting_coefficient_α_eV_Å": 0}, "structure": {"cell": {"a": 11.03, "b": 8.271, "c": 7.927, "beta": 103.79}, "sites": [["K", "4e", 0.0268, 0.2282, 0.1976], ["H", "4e", 0.1524, 0.5507, 0.5618], ["H", "4e", 0.182, 0.0309, 0.9002], ["H", "4e", 0.2992, 0.2103, 0.4704], ["H", "4e", 0.3517, 0.6492, 0.6287], ["H", "4e", 0.4314, 0.0847, 0.8847], ["C", "4e", 0.3624, 0.6058, 0.05], ["C", "4e", 0.393, 0.179, 0.4636], ["C", "4e", 0.4091, 0.7588, 0.0894], ["C", "4e", 0.4371, 0.0195, 0.5031], ["C", "4e", 0.4679, 0.205, 0.918], ["O", "4e", 0.1336, 0.0436, 0.9874], ["O", "4e", 0.1369, 0.5122, 0.8925], ["O", "4e", 0.1572, 0.7173, 0.1165], ["O", "4e", 0.2158, 0.0613, 0.6951], ["S", "4e", 0.2069, 0.5659, 0.0639]], "relaxed_in": "r²SCAN+rVV10", "starting_structure": "a measured one from the Crystallography Open Database"}, "ground_state": {"method": "r²SCAN+rVV10", "program": "dft", "energy_above_hull_meV_per_atom": 150, "magnetic_order": "none"}, "notes_on_the_results": {"notes": ["Without the coupling, neither edge is a threefold level that lies clear of the other bands, so no split-off energy is given."]}, "run_times": {"this_property": ["r²SCAN single point, 2 runs (64 atoms): 10 s (18 k-points) and 18 s (60 k-points) on 16 vCPUs (AMD EPYC).", "r²SCAN single point with band energies, 2 runs (64 atoms, 18 k-points): 17 s (bands at 18 k-points) and 29 s (bands at 59 k-points) on 16 vCPUs (AMD EPYC).", "r²SCAN+SOC single point with band energies (64 atoms, 18 k-points, with a search for the band edges over many further k-points): 38 s on 16 vCPUs (AMD EPYC).", "Together these used 30 vCPU-minutes."]}}